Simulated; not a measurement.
{"subject": "SiGe with Ga on 1.56% of the Si sites (3.7×10²⁰ cm⁻³)", "series": ["Dopants on 1.56% of the Si sites of SiGe (3.7×10²⁰ cm⁻³)", "Ga on Si in SiGe"], "host": {"name": "SiGe", "space_group": "F-43m", "conventional_vectors_ang": {"a": [5.547, 0.0, 0.0], "b": [0.0, 5.547, 0.0], "c": [0.0, 0.0, 5.547]}, "about": "Its lattice was relaxed beforehand in our DFT code, with r²SCAN. It's an ordered model of an alloy whose real crystals are usually disordered.", "conduction_edge_at": "0.83 of the way from Γ to X", "valence_edge_at": "Γ"}, "cell": {"about": "One neutral dopant in a periodic cell with the undoped lattice, so the dopants form an ordered array, all of them substitutional, with no pairs, clusters or compensating defects. It doesn't show whether so much can be dissolved, or how much of it would be active in a real sample. In particular, one neutral dopant can't form a negative DX centre by taking another's electron.", "formula": "Ge64Si63Ga", "nearest_dopants_apart_ang": 15.7, "vectors_ang": [[0.0, 11.094, 11.094], [11.094, 0.0, 11.094], [11.094, 11.094, 0.0]]}, "structure": {"method": "r²SCAN in VASP 6.6.1 (our patched build), on a k-mesh of 3×3×3, through Γ, with our own optimiser. PBEsol first relaxed 6 starts with no symmetry in a cell of 64 atoms: the dopant on its site, with its neighbours moved out or in, with a bond broken in either of two ways, and shaken. r²SCAN then relaxed the lowest few there, each with the symmetry that it nearly had, and the best once more with no symmetry and a bond stretched. The lowest, and up to three others that might be lower at this concentration, were then relaxed in this cell. A form with less symmetry is taken only if it's lower by about 0.03 eV. In r²SCAN, a dopant whose valence differs from the replaced atom's began with a moment, and unless one is given lost it, or was lower without it. A hybrid's own relaxation, which wasn't run, might trap a carrier that this leaves free.", "site": "Si site, beside 4 Ge", "point_group": "-43m", "keeps_the_site's_symmetry": true, "dopant's_move_ang": 0.0, "bonds_ang": ["Ge 2.415", "Ge 2.415", "Ge 2.415", "Ge 2.415"], "the_replaced_atom's_bonds_ang": ["Ge 2.402", "Ge 2.402", "Ge 2.402", "Ge 2.402"], "atoms_near_the_dopant_ang": ["Ga 0.000 0.000 0.000", "Ge 1.394 -1.394 1.394", "Ge 1.394 1.394 -1.394", "Ge -1.394 -1.394 -1.394", "Ge -1.394 1.394 1.394", "Si 2.774 2.774 -0.017", "Si -2.774 -2.774 -0.017", "Si 2.774 -0.017 2.774", "Si 0.017 -2.774 2.774", "Si -2.774 -0.017 -2.774", "Si 0.017 2.774 -2.774", "Si -0.017 2.774 2.774", "Si -2.774 0.017 2.774", "Si -2.774 2.774 0.017", "Si -0.017 -2.774 -2.774", "Si 2.774 0.017 -2.774", "Si 2.774 -2.774 0.017"]}, "lattice_strain": {"method": "r²SCAN in VASP 6.6.1 (our patched build): the doped cell's stress, less the undoped cell's and corrected for the plane waves' cutoff and the forces left on its atoms, over the host's stiffness. This is the strain that would free the cell, to first order, averaged over the dopant's orientations. It includes the free carriers' own effect. The bands below are at the undoped lattice, and the gap's further change is the undoped host's under this strain, in r²SCAN.", "known_error": "Against measured lattices, for 17 dopants in Si, Ge, diamond, GaAs, GaSb and two oxides, the median error in the strain over the dopants' density was 0.25 Å³, or 9%, with every sign right, which passed our check. In those oxides, Nb's in SrTiO₃ was 1% too large, and Sn's in In₂O₃ 37% too small. It has no layered host.", "mean_linear_strain_percent": 0.033, "linear_strain_over_the_dopants'_density_ang3": 0.89, "gap's_further_change_eV": 0.002}, "bands": {"method": "Each method is a self-consistent run in VASP 6.6.1 (our patched build) on the structure above, with a Gaussian smearing of 0.08 eV and no spin–orbit coupling. Our own script unfolds its orbitals by projecting them on the host's Bloch states. A doped cell's band edge is where most of the weight of the host's edge state has gone, so the dopant's own states may lie in the gap beyond it. Where the dopant splits degenerate states, an edge or valley is the mean of those that fold onto one k-point of the cell. Changes are from the same cell with no dopant, and an edge's own shift is against the mean potential at the cores of the host's atoms beyond the dopant's neighbours. A share on an atom is that of the weight within all the atoms' spheres. Carriers count as free where over half of their orbital (or 35%, if that gives a whole number of them) lies on the host's few states nearest the edge, or nearly all on its nearest dozen, and the edge itself holds some. Two filled orbitals that share one such state evenly count as one. The plane waves reach 430 eV, with the PAW files Ga_d_GW, Ge_GW and Si_GW. The undoped host's Fermi surface for that many carriers comes from fine k-meshes of its primitive cell, in the same method, at 0 K, and gives the rigid bands' values. The unfolded band's shift and slope at 4 pairs of k-points then give the values with the dopant, and those with the same carriers in a uniform background in its place. Those points lie away from the array's Bragg planes, on HSE06's surface for the nearest of 0.5, 1, 2 or 3 carriers in the cell. An ordered array also slows an orbital just by mixing in the host's states that it folds nearby, as a random alloy wouldn't. So the slope is divided by that which the same mixture of up to 14 of the nearest would have in the rigid bands. The Fermi level and the edges keep the array's repulsion between those states, except among nearly level ones, whose mean is taken. The optical mass is ne²/ε₀ωp², with ωp unscreened, so a measured plasma edge lies lower by about √ε∞. It has no enhancement by phonons. None of these functionals has the carriers' dynamical screening, which narrows a real doped crystal's gap, and only the hybrid has part of their exchange. The array folds host states near the valence edge onto each other, and the dopant's self-consistent potential mixes them. The scattering potential is the root-mean-square matrix element between those that first become nearly level, about 0.26 eV from the edge and 0.49 Å⁻¹ apart, times the cell's volume. Where a second band is nearly level at the same wavevector, the mean includes the element with it too, which may be zero by symmetry. In the Born approximation the rate of scattering between them goes as its square. It isn't a mobility, and says nothing of scattering between other states. It's left out where the dopant mixes them strongly with further levels.", "known_error": "The masses missed our check against measured plasma energies: for 10 pairs of host and dopant, HSE06's median error was 32%, and the meta-GGAs' 19 to 34%. In HSE06, Mo in In₂O₃ got no mass, and counts as a miss. P in Ge was within 1%, Sn in In₂O₃ about 10% too light, C in GaAs 45% too heavy, and Nb in SrTiO₃ 65% too light. Two labs' masses for Al in ZnO themselves differ by a factor of 1.8. The rise of the absorption edge, or of the Fermi level over the valence edge, missed our check: for 10 donors in oxides and GaN, HSE06's was always above the measured one, by a median of 0.24 eV, or 82%, and the meta-GGAs' by 0.23 to 0.29 eV. It had the right order in 39 of the 41 pairs of one lab's samples that differ by over 0.05 eV. The gap's narrowing by carriers missed our check: for Si in β-Ga₂O₃ and Zn in GaAs, HSE06 gave only about 12% of that inferred from measurements, and the meta-GGAs about 5%. In our tests on F in ZnO and Al in Si, a cutoff of 620 eV with finer grids moved the meta-GGAs' change of gap, Fermi level and mass by at most 1%. For Al in 54 atoms of Si, a finer k-mesh moved HSE06's by 3%, 1% and under 1%. The array's shape matters. For 147 dopants in two shapes of cell, scaled to one concentration, r²SCAN's change of gap differed by a median of 0.012 eV (28% of it), and for one in ten by over 0.04 eV, or more than its own size. Between two shapes of cell, for 120 donors and acceptors in r²SCAN, the dopant's effect on the Fermi level differed by a median of 0.006 eV (2% of its depth), and for one in ten by over 0.04 eV (9%). Its effect on the mass differed by under 4% of the mass for nine in ten.", "r²SCAN, a meta-GGA": {"k_mesh": "5×5×5, through Γ", "spin": "It was run without spin.", "outcome": "Each dopant gives 1 free hole to the host's valence band, or 3.7×10²⁰ cm⁻³.", "undoped_gap_eV": 0.774, "gap_change_eV": -0.041, "conduction_edge": {"shift_eV": 0.029, "weight_kept_percent": 99, "on_the_dopant_percent": 0.4}, "valence_edge": {"shift_eV": 0.069, "weight_kept_percent": 96, "on_the_dopant_percent": 2.4}, "next_valleys": [{"band": "conduction", "at": "L", "from_the_edge_when_undoped_eV": 0.421, "change_eV": -0.003}], "free_holes": {"with_the_dopant": {"fermi_level_below_the_valence_edge_eV": 0.187, "fermi_level_below_the_conduction_edge_eV": 0.92, "optical_mass_in_electron_masses": 0.296, "unscreened_plasma_energy_eV": 1.31}, "undoped_in_a_uniform_background": {"gap_change_eV": 0.008, "fermi_level_below_the_valence_edge_eV": 0.19, "optical_mass_in_electron_masses": 0.292, "unscreened_plasma_energy_eV": 1.32}, "undoped_with_rigid_bands": {"fermi_level_below_the_valence_edge_eV": 0.19, "optical_mass_in_electron_masses": 0.292, "unscreened_plasma_energy_eV": 1.32, "states_at_the_fermi_level_per_eV_cm3": 3e+21}, "rigid_bands'_change_with_spin_orbit_coupling": {"fermi_level's_depth_eV": 0.053, "optical_mass_percent": 15}}, "band_at_the_fermi_surface": {"slope_over_the_undoped_band's": 0.98, "at_each_pair_of_k_points": [0.98, 0.98, 0.98, 0.98], "with_only_the_seven_nearest_put_down_to_the_array": 0.98, "with_the_array's_own_slowing": 0.95, "weight_kept_percent": 94, "on_the_dopant_percent": 2.8, "mostly_in_its_shell": "p", "on_the_replaced_atom_when_undoped_percent": 0.6}, "scattering_potential_for_holes_eV_ang3": 54.0}, "TASK, a meta-GGA made for band gaps": {"k_mesh": "5×5×5, through Γ", "spin": "It was run without spin.", "outcome": "Each dopant gives 1 free hole to the host's valence band, or 3.7×10²⁰ cm⁻³.", "undoped_gap_eV": 1.106, "gap_change_eV": -0.044, "conduction_edge": {"shift_eV": 0.031, "weight_kept_percent": 99, "on_the_dopant_percent": 0.4}, "valence_edge": {"shift_eV": 0.075, "weight_kept_percent": 96, "on_the_dopant_percent": 2.3}, "next_valleys": [{"band": "conduction", "at": "L", "from_the_edge_when_undoped_eV": 0.541, "change_eV": -0.005}], "free_holes": {"with_the_dopant": {"fermi_level_below_the_valence_edge_eV": 0.209, "fermi_level_below_the_conduction_edge_eV": 1.271, "optical_mass_in_electron_masses": 0.272, "unscreened_plasma_energy_eV": 1.36}, "undoped_in_a_uniform_background": {"gap_change_eV": 0.009, "fermi_level_below_the_valence_edge_eV": 0.213, "optical_mass_in_electron_masses": 0.267, "unscreened_plasma_energy_eV": 1.37}, "undoped_with_rigid_bands": {"fermi_level_below_the_valence_edge_eV": 0.213, "optical_mass_in_electron_masses": 0.267, "unscreened_plasma_energy_eV": 1.38, "states_at_the_fermi_level_per_eV_cm3": 2.7e+21}}, "band_at_the_fermi_surface": {"slope_over_the_undoped_band's": 0.98, "at_each_pair_of_k_points": [0.98, 0.98, 0.98, 0.98], "with_only_the_seven_nearest_put_down_to_the_array": 0.98, "with_the_array's_own_slowing": 0.96, "weight_kept_percent": 94, "on_the_dopant_percent": 2.6, "mostly_in_its_shell": "p", "on_the_replaced_atom_when_undoped_percent": 0.6}, "scattering_potential_for_holes_eV_ang3": 53.0}, "LAK, a meta-GGA made for gaps and bonding": {"k_mesh": "5×5×5, through Γ", "spin": "It was run without spin.", "outcome": "Each dopant gives 1 free hole to the host's valence band, or 3.7×10²⁰ cm⁻³.", "undoped_gap_eV": 1.111, "gap_change_eV": -0.05, "conduction_edge": {"shift_eV": 0.03, "weight_kept_percent": 99, "on_the_dopant_percent": 0.4}, "valence_edge": {"shift_eV": 0.08, "weight_kept_percent": 94, "on_the_dopant_percent": 2.8}, "next_valleys": [{"band": "conduction", "at": "L", "from_the_edge_when_undoped_eV": 0.451, "change_eV": -0.004}], "free_holes": {"with_the_dopant": {"fermi_level_below_the_valence_edge_eV": 0.182, "fermi_level_below_the_conduction_edge_eV": 1.243, "optical_mass_in_electron_masses": 0.315, "unscreened_plasma_energy_eV": 1.27}, "undoped_in_a_uniform_background": {"gap_change_eV": 0.007, "fermi_level_below_the_valence_edge_eV": 0.187, "optical_mass_in_electron_masses": 0.307, "unscreened_plasma_energy_eV": 1.28}, "undoped_with_rigid_bands": {"fermi_level_below_the_valence_edge_eV": 0.187, "optical_mass_in_electron_masses": 0.307, "unscreened_plasma_energy_eV": 1.28, "states_at_the_fermi_level_per_eV_cm3": 3.1e+21}}, "band_at_the_fermi_surface": {"slope_over_the_undoped_band's": 0.97, "at_each_pair_of_k_points": [0.97, 0.97, 0.97, 0.97], "with_only_the_seven_nearest_put_down_to_the_array": 0.97, "with_the_array's_own_slowing": 0.93, "weight_kept_percent": 91, "on_the_dopant_percent": 3.3, "mostly_in_its_shell": "p", "on_the_replaced_atom_when_undoped_percent": 0.6}, "scattering_potential_for_holes_eV_ang3": 57.0}, "no_result": {"HSE06": "It wasn't run in this cell."}, "agreement": "The methods agree on the number of free carriers. At the undoped lattice the gap narrows in r²SCAN, TASK and LAK. Against the rigid bands', the optical mass changes by no more than 8% in r²SCAN, TASK and LAK."}, "run_times": ["PBEsol relaxation of a doped cell in VASP, 6 runs (64 atoms): 180 to 321 s each on 8 vCPUs (AMD EPYC).", "r²SCAN relaxation of a doped cell in VASP (64 atoms): 563 s on 16 vCPUs (AMD EPYC).", "r²SCAN relaxation of a doped cell in VASP, 2 runs (64 to 128 atoms): 1,385 to 1,605 s each on 32 vCPUs (AMD EPYC).", "r²SCAN bands of the doped cell in VASP (128 atoms): 2,137 s on 32 vCPUs (AMD EPYC).", "r²SCAN stress of the doped cell in VASP (128 atoms): 2,881 s on 32 vCPUs (AMD EPYC).", "r²SCAN stress of the undoped cell in VASP (128 atoms): 2,558 s on 32 vCPUs (AMD EPYC).", "r²SCAN bands of the undoped cell in VASP (128 atoms): 2,368 s on 32 vCPUs (AMD EPYC).", "r²SCAN bands of the undoped cell with carriers in a uniform background in VASP (128 atoms): 2,792 s on 32 vCPUs (AMD EPYC).", "TASK bands of the doped cell in VASP (128 atoms): 1,639 s on 32 vCPUs (AMD EPYC).", "TASK bands of the undoped cell in VASP (128 atoms): 2,056 s on 32 vCPUs (Intel Xeon).", "TASK bands of the undoped cell with carriers in a uniform background in VASP (128 atoms): 2,160 s on 32 vCPUs (AMD EPYC).", "LAK bands of the doped cell in VASP (128 atoms): 3,429 s on 32 vCPUs (AMD EPYC).", "LAK bands of the undoped cell in VASP (128 atoms): 2,402 s on 32 vCPUs (AMD EPYC).", "LAK bands of the undoped cell with carriers in a uniform background in VASP (128 atoms): 2,980 s on 32 vCPUs (AMD EPYC)."]}